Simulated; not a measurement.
{"formula": "TlBa2PaO6", "space_group": "C2/m", "property": "effective masses", "method": {"name": "r²SCAN without spin–orbit coupling or phonons, as the bare bands' conductivity masses, averaged over each edge's carriers at 300 K", "program": "The DFT code and BoltzTraP2 26.3.1"}, "notes": ["A carrier's mass is the harmonic mean over directions.", "The distance to the next band is the least at one k-point, among the states within 0.1 eV of the edge.", "In reality an actinide's 5f bands are much changed by spin–orbit coupling and by correlation, which are left out, so the figures for any edge that is made of them are only a rough guide.", "Coordinates of k are in the reciprocal axes of the conventional cell.", "The remaining notes are on the crystal's structure and ground state.", "Few compounds of Pa have been made, so a missing competing phase is likelier than usual.", "Where empty 5f levels set the gap, that in r²SCAN can be far narrower than a hybrid functional's, and we haven't tested it against measurement.", "With spin–orbit coupling a gap in r²SCAN is usually too narrow, so it needn't be nearer the real one than the gap without."], "caution": "Some of these results are doubtful; see the notes after them.", "structure": {"cell": {"a": 10.681, "b": 6.156, "c": 6.221, "beta": 125.5}, "sites": [["Tl", "2a", 0, 0, 0], ["Ba", "4i", 0.251, 0, 0.7583], ["Pa", "2d", 0, 0.5, 0.5], ["O", "4i", 0.2567, 0, 0.331], ["O", "8j", 0.0407, 0.2554, 0.7845]], "relaxed_in": "r²SCAN", "starting_structure": "a calculated one from the Alexandria database"}, "values": {"electron_mass_mₑ": 3.5, "electron_masses_by_direction_mₑ": {"at 11° from the normal to the bc plane": 2.2, "at 11° from c": 3.4, "along b": 8.0}, "electron_density_of_states_mass_mₑ": 3.2, "effective_density_of_conduction_states_at_300_K_per_cm3": 1.4e+20, "conduction_bottom_at": "zone-boundary point k = (1, 0, 0)", "distance_to_the_next_conduction_band_eV": 0.44, "hole_mass_mₑ": 1.1, "hole_masses_by_direction_mₑ": {"along b": 0.63, "along c": 0.88, "normal to the bc plane": 9.6}, "hole_density_of_states_mass_mₑ": 3.4, "effective_density_of_valence_states_at_300_K_per_cm3": 1.6e+20, "valence_top_at": "zone-boundary point k = (0.5, 0.5, 0)", "distance_to_the_next_valence_band_eV": 0.09}, "ground_state": {"method": "r²SCAN", "program": "dft", "energy_above_hull_meV_per_atom": 0, "magnetic_order": "none"}, "notes_on_the_results": {"on_the_method": {"known_error": "We have no test on bands as narrow as its electrons', whose masses depend strongly on the functional, and whose real carriers often hop as small polarons."}}, "run_times": {"this_property": ["r²SCAN single point with band energies (10 atoms, 60 k-points, bands at 88 k-points): 18 s on 4 vCPUs (Intel Xeon).", "r²SCAN single point with band energies, 4 runs (10 atoms, 60 k-points): from 6 s (bands at 295 k-points) to 22 s (bands at 320 k-points) on 16 vCPUs, summing to 47 s.", "BoltzTraP2, band interpolation and Boltzmann transport (10 atoms, 3 bands, 608 irreducible k-points): 7 s on 4 vCPUs (AMD EPYC).", "Together these used 14 vCPU-minutes."]}}